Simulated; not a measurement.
{"formula": "V3Rh2Ir", "space_group": "Ima2", "property": "plasma frequency and Fermi velocity", "method": {"name": "r²SCAN", "program": "The DFT code and BoltzTraP2 26.3.1", "known_error": "In our tests on 28 metals, its plasma frequencies missed the measured ones by 13% in the median and were mostly too high, most of all in the magnets Fe and FeSn, at 1.7 and 2.6 times the measured."}, "notes": ["BoltzTraP2 interpolated the bands from 1513 irreducible k-points. The sums over the Fermi surface are at 300 K, without spin–orbit coupling. The plasma frequency is Drude's, unscreened. All electrons are taken to have one mean free path λ, which isn't calculated. Correlations that make electrons heavier are left out.", "These are the figures of the magnetic order that is given, and can change much with that order.", "The remaining notes are on the crystal's structure and ground state.", "r²SCAN can give a metal moments that are too large, or that the real one lacks, and can choose the wrong order."], "caution": "The crystal's structure or ground state is in some doubt; see the notes after the results.", "values": {"plasma_frequency_eV": 2.85, "rms_fermi_velocity_1e5_m_per_s": 2.96, "resistivity_times_mean_free_path_1e-16_ohm_m2": 19.8, "lowest_plasma_frequency_eV": 2.31, "highest_plasma_frequency_eV": 3.57, "resistivity_times_mean_free_path_along_best_axis_1e-16_ohm_m2": 12.5, "resistivity_times_mean_free_path_along_worst_axis_1e-16_ohm_m2": 30.4, "spin_polarisation_of_current_percent": -3}, "structure": {"cell": {"a": 3.99, "b": 11.531, "c": 7.102}, "sites": [["V", "4b", 0.25, 0.0699, 0], ["V", "4b", 0.25, 0.0993, 0.4996], ["V", "4b", 0.25, 0.7218, 0.4987], ["Rh", "4b", 0.25, 0.2488, 0.7493], ["Rh", "4b", 0.25, 0.5834, 0.2184], ["Ir", "4b", 0.25, 0.5846, 0.7814]], "relaxed_in": "r²SCAN", "starting_structure": "a calculated one from the Alexandria database"}, "ground_state": {"method": "r²SCAN", "program": "dft", "energy_above_hull_meV_per_atom": 27, "magnetic_order": "ferrimagnetic"}, "notes_on_the_results": {"notes": ["The plasma frequency is 3.57 eV along a, 2.50 along b and 2.31 along c, with a root mean square of 2.85.", "The resistivity times λ is 12.5 × 10⁻¹⁶ Ω m² along a, 26.1 along b and 30.4 along c, with a harmonic mean of 19.8.", "The mean plasma frequency is 1.98 eV for the majority spin and 2.05 eV for the minority spin, which add in squares. In these sums the two spins have 0.23 and 0.25 states per eV and atom, with root-mean-square velocities of 2.95 and 2.98 × 10⁵ m/s. With one relaxation time, the current's spin polarisation is 3%, in favour of the minority spin.", "The remaining notes are on the crystal's structure and ground state.", "The crystal's relaxation began in space group Imma with 12 atoms in the primitive cell, and didn't keep that symmetry.", "Against the structure on which the magnetic orders were first compared, the lowest one's relaxation strains the crystal by up to 2.9% and shifts atoms by up to 0.33 Å."]}, "run_times": {"this_property": ["r²SCAN single point with band energies, 11 runs (12 atoms, 640 k-points, spin-polarised): from 43 s (bands at 93 k-points) to 2.5 min (bands at 320 k-points) on 16 vCPUs, summing to 16 min.", "BoltzTraP2, band interpolation and Boltzmann transport, 4 runs (12 atoms): from 4 s (20 bands, 93 irreducible k-points) to 11 s (21 bands, 1,513 irreducible k-points) on 4 vCPUs (AMD EPYC), summing to 24 s.", "Together these used 4.3 vCPU-hours."]}}